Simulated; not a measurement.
{"formula": "Sc2ZrAuN", "space_group": "P4/mmm", "property": "Mössbauer parameters", "of": {"nucleus": "197Au"}, "method": {"name": "r²SCAN", "program": "dft", "known_error": "Those of linear gold(I) were 11 to 38% too small, and those of square-planar gold(III) up to 1.9 mm/s off, most of all where the measured one is near zero."}, "notes": ["Spin–orbit coupling is left out, which can move the gradients at and beside Au. In our tests it moved some heavy elements' by next to nothing, and Bi's in Bi₂Se₃ by over half.", "The line was fitted to shifts from −1.47 to +2.45 mm/s, so one outside that range may be further off."], "structure": {"cell": {"a": 4.366, "c": 4.458}, "sites": [["Sc", "2e", 0, 0.5, 0.5], ["Zr", "1a", 0, 0, 0], ["Au", "1c", 0.5, 0.5, 0], ["N", "1b", 0, 0, 0.5]], "relaxed_in": "r²SCAN", "starting_structure": "a calculated one from the Alexandria database"}, "values": {"sites": {"Au": {"isomer_shift_mm_per_s": null, "quadrupole_splitting_mm_per_s": 0.14, "Vzz_1e21_V_per_m2": 1.35, "asymmetry": 0, "Vzz_axis": "along c"}}}, "ground_state": {"method": "r²SCAN", "program": "dft", "energy_above_hull_meV_per_atom": 33, "magnetic_order": "none"}, "notes_on_the_results": {"notes": ["The parameters are for atoms at rest. Velocities are for the γ ray of 77.3 keV. The splitting has the sign of eQVzz, for the ground level's tabulated quadrupole moment Q of +547 mb (Stone, IAEA, INDC(NDS)-0833, 2021).", "At Au the isomer shift comes out as +4.39 mm/s.", "By Löwdin's projections in the DFT code, Au's d orbitals hold 9.51 electrons, and dxy + dx²−y² − (dxz + dyz)/2 − dz² is −0.02, with z along the axis of Vzz. These counts move charge from anions to cations, so they compare only between sites with like neighbours, and to about 0.03 electron. A positive imbalance makes Vzz more positive, but uneven p orbitals, which aren't counted, often outweigh it.", "The isomer shift is against a source in Pt, from the density at the nucleus by a straight line that is fitted to the measured shifts of 12 sites. It misses those by nearly a fifth of their range, so the shift isn't given as a value."]}, "run_times": {"this_property": ["r²SCAN single point with electric field gradients (5 atoms, 4,394 k-points): 82 s on 4 vCPUs (Intel Xeon).", "r²SCAN single point with electric field gradients on a coarser k-mesh as a check (5 atoms, 2,178 k-points): 15 s on 4 vCPUs (Intel Xeon).", "r²SCAN single point (5 atoms, 1,008 k-points): 13 s on 4 vCPUs (AMD EPYC).", "Together these used 7.3 vCPU-minutes."]}}